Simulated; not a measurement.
{"formula": "B4C", "space_group": "Cm", "property": "sound speeds, the Debye temperature, and rough estimates of the thermal conductivity", "method": {"name": "Christoffel's equation for sound, starting from the crystal as relaxed in MS2", "program": "VASP 6.6.1", "run_in": "MS2", "by_quantity": ["Debye temperature, longitudinal speed of sound, transverse speed of sound: MS2, from the elastic constants"], "in_general": "The elastic constants, from strained cells in the ground state's own method, give the speeds and the Debye temperature. Cahill's model gives the conductivity of a glass, and Slack's formula a rough one for the crystal, with no scattering calculated and the anharmonicity guessed from Poisson's ratio. In our test on 51 measured crystals, with r²SCAN's elastic constants, Slack's was typically off by a factor of 2.6, either way. The ground state's own program gives the stresses. Our own scripts fit the elastic constants to them, and apply the published formulas.", "caveats": ["Real boron carbide has mostly B₁₁C icosahedra and C–B–C chains, and is rhombohedral because the C takes different places in different icosahedra. In this ordered monoclinic model it always takes the same."]}, "structure": {"cell": {"a": 8.746, "b": 5.578, "c": 5.034, "beta": 118.91}, "sites": [["B", "2a", 0, 0, 0], ["B", "2a", 0.1847, 0, 0.6565], ["B", "2a", 0.3826, 0, 0.6306], ["B", "2a", 0.6938, 0, 0.8091], ["B", "4b", 0.024, 0.1627, 0.3235], ["B", "4b", 0.1319, 0.2567, 0.1191], ["B", "4b", 0.2506, 0.2542, 0.5133], ["B", "4b", 0.3561, 0.1613, 0.3041], ["C", "2a", 0.196, 0, 0.9934], ["C", "2a", 0.5721, 0, 0.9231], ["C", "2a", 0.8172, 0, 0.7009]], "relaxed_in": "MS2", "starting_structure": "a calculated one from the Materials Project"}, "values": {"longitudinal_sound_speed_of_a_polycrystal_in_km/s": 14.51, "shear_sound_speed_of_a_polycrystal_in_km/s": 9.16, "Debye_mean_of_the_sound_speeds_in_km/s": 10.04, "highest_sound_speed_in_any_direction_in_km/s": 15.44, "lowest_sound_speed_in_any_direction_in_km/s": 8.13, "acoustic_impedance_of_a_polycrystal_in_MRayl": 37.1, "Debye_temperature_from_the_elastic_constants_in_K": 1551, "least_lattice_thermal_conductivity_at_300_K_by_Cahill's_model_in_W/(m_K)": 1.86, "lattice_thermal_conductivity_at_300_K_by_Slack's_formula_in_W/(m_K)": 105.8}, "notes_on_the_results": {"notes": ["Sound, from the elastic constants by VASP's MS2: in a polycrystal 14.51 km/s lengthwise and 9.16 in shear, from a bulk modulus of 252 GPa, a shear modulus of 215 GPa and a density of 2.56 g/cm³. Its acoustic impedance is 37.1 MRayl.", "The three waves' speeds in km/s are 14.48, 8.90 and 8.86 along a; 14.99, 9.83 and 8.18 along b; 14.31, 10.02 and 8.45 along c. Over all directions they range from 8.13 to 15.44.", "Debye temperature: 1551 K, from a mean speed of 10.04 km/s, which is over the single crystal's directions and weights the slowest waves most.", "Cahill's model gives 1.86 W/(m K) at 300 K for the conductivity that its lattice would have as a glass, which is roughly the least that it could have.", "Slack's formula gives 110 W/(m K) at 300 K, for 15 atoms in the primitive cell and a Grüneisen parameter of 1.17, which is only guessed from Poisson's ratio, 0.17. No scattering of phonons was calculated."]}, "run_times": {"this_calculation": ["The learned potential PET-OMat, finite-difference Hessian to precondition DFT's relaxation, 9 runs (15 atoms): 10 to 14 s each on 4 vCPUs (AMD EPYC), summing to 1.9 min.", "VASP, MS2 relaxation in a fixed cell for the elastic constants, 9 runs (15 atoms, 180 k-points): from 1.8 min (4 steps) to 4.5 min (5 steps) on 16 vCPUs, summing to 26 min.", "Together these used 7.1 vCPU-hours."]}}